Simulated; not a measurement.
{"formula": "ScIrPdSn", "space_group": "F-43m", "property": "Mössbauer parameters", "of": {"nucleus": "119Sn"}, "method": {"name": "r²SCAN", "program": "dft", "known_error": "In our tests its isomer shifts missed 27 measured ones by 0.12 mm/s on average, and its splittings were typically a quarter off, and too large for tin(II)."}, "notes": ["The parameters are for atoms at rest. Velocities are for the γ ray of 23.87 keV.", "The isomer shift is against CaSnO₃ or SnO₂, from the density at the nucleus by a straight line that is fitted to the measured shifts of 27 sites. How well it ranks similar crystals hasn't been tested.", "The values leave out spin–orbit coupling."], "structure": {"cell": {"a": 6.487}, "sites": [["Sc", "4a", 0, 0, 0], ["Ir", "4c", 0.25, 0.25, 0.25], ["Pd", "4d", 0.75, 0.75, 0.75], ["Sn", "4b", 0.5, 0.5, 0.5]], "relaxed_in": "r²SCAN", "starting_structure": "a calculated one from the Alexandria database"}, "values": {"sites": {"Sn": {"isomer_shift_mm_per_s": 1.3, "quadrupole_splitting_mm_per_s": 0}}}, "ground_state": {"method": "r²SCAN", "program": "dft", "energy_above_hull_meV_per_atom": 50, "magnetic_order": "none"}, "notes_on_the_results": {"notes": ["By Löwdin's projections, Sn's valence shell holds 1.34 s and 2.99 p electrons. These counts move charge from anions to cations, so they compare only between sites with like neighbours, and to about 0.03 electron. In a few test crystals an s electron was worth about +3.6 mm/s of shift, and a p electron −0.4."]}, "run_times": {"this_property": ["r²SCAN single point with electric field gradients, 2 runs (4 atoms): 15 s (18×18×18 k-mesh) and 38 s (24×24×24 k-mesh) on 4 vCPUs (AMD EPYC).", "r²SCAN single point (4 atoms, 15×15×15 k-mesh): 16 s on 4 vCPUs (AMD EPYC).", "Together these used 4.6 vCPU-minutes."]}}